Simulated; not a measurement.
{"formula": "BaMgZn2Al", "space_group": "I-4m2", "property": "surface energy and work function", "of": {"face": "(1 0 1)", "terminations": ["half a plane of Ba, with Mg at 1.06 Å beneath it as cut", "half a plane of Ba, with Al at 1.06 Å beneath it as cut"]}, "method": {"name": "r²SCAN on a slab", "program": "dft", "known_error": "In our r²SCAN tests on four faces of Fe and Ni, work functions were 0.25 to 1.0 eV too low, and Fe's mean surface energy matched measurement; other magnets' are untested."}, "notes": ["The slab was started in the crystal's magnetic order, and no other was tried at the face.", "The surface stress is rough: in our test on one face of a metal, it went from 0.8 to 1.9 N/m with the mesh and the thickness.", "The cut leaves half of one plane on each side, and a face that ends in a whole plane can have very different values.", "The cut breaks 14.2 Ba–Zn (3.50 Å), 7.1 Ba–Al (3.65 Å), 7.1 Ba–Mg (3.65 Å), 7.1 Mg–Al (3.23 Å), 3.6 Mg–Zn (2.74 Å) and 3.6 Zn–Al (2.74 Å) bonds per nm², for the two new faces together.", "The slab's two sides differ, so its energy and stress are their means, and any pair of numbers is in the order of the terminations.", "The slab is bare and stoichiometric. A learned potential (PET-OMat) chose its cut and starting positions, from which r²SCAN relaxed it, with its middle held. A reconstruction may have been missed, and no other thickness was tried."], "caution": "The crystal's structure or ground state is in some doubt; see the notes after the results.", "values": {"mean_surface_energy_J_per_m2": 0.88, "work_function_eV": [2.39, 2.45], "mean_tensile_surface_stress_averaged_over_directions_N_per_m": 0.4, "outer_atoms_move_out_from_slab_middle_A": [{"Ba": -0.14}, {"Ba": -0.05}]}, "structure": {"cell": {"a": 4.574, "c": 11.401}, "sites": [["Ba", "2a", 0, 0, 0], ["Mg", "2c", 0, 0.5, 0.25], ["Zn", "4e", 0, 0, 0.3819], ["Al", "2d", 0, 0.5, 0.75]], "relaxed_in": "r²SCAN", "starting_structure": "a calculated one from the Alexandria database", "slab": {"atoms": 30, "thickness_A": 12.7, "surface_cell": {"a": 6.55, "b": 9.15, "gamma": 69.6}}}, "ground_state": {"method": "r²SCAN", "program": "dft", "energy_above_hull_meV_per_atom": 24, "magnetic_order": "ferromagnetic", "kind_of_order_is_decided_in_this_method": false}, "notes_on_the_results": {"notes": ["Another cut of this face gives 0.83 J/m², as the mean of its two sides.", "The remaining notes are on the crystal's structure and ground state.", "The magnetic order is undecided, since no order with opposed spins was tried. DFT often gives a metal weak moments that the real one lacks, so this one's may not be real."]}, "run_times": {"this_property": ["The learned potential PET-OMat, first guess at the structure, which DFT may not use (5 atoms): 7 s on 4 vCPUs (AMD EPYC).", "The learned potential PET-OMat, screening and relaxations of candidate slabs, 3 runs (at most 96 atoms): from 34 s (1 face) to 3.2 min (13 faces) on 16 vCPUs (AMD EPYC), summing to 4.4 min.", "r²SCAN relaxation in a fixed cell, 10 runs (spin-polarised, cell with vacuum): from 61 s (10 atoms, 64 k-points, 5 steps) to 7.7 min (30 atoms, 24 k-points, 5 steps) on 16 vCPUs, summing to 27 min.", "r²SCAN single point, 10 runs: from 24 s (20 atoms, 81 k-points, cell with vacuum) to 14 min (30 atoms, 54 k-points, spin-polarised, cell with vacuum) on 16 vCPUs, summing to 24 min.", "r²SCAN single point, 3 runs: from 30 s (5 atoms, 12×12×12 k-mesh) to 2.5 min (5 atoms, 1,944 k-points) on 4 vCPUs (Intel Xeon), summing to 4.5 min.", "Together these used 15 vCPU-hours.", "These runs were for 5 cuts of its faces together."]}}